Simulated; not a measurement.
{"series": "A metal's adatom takes a ligand from the terrace and desorbs (the metal and its face: W on W(110); the element that it takes: F; the atoms of that element that it already has: 4; its other ligands, which are O atoms: 0)", "what_changes": "the atoms of that element on the cell's terrace", "about": "These values are gathered from the members' own records, and the series may have further members that aren't given here. A pair of members is compared in the methods that have both. The methods disagree on it if two put it in opposite orders, each by more than any stated margin, and it's otherwise too close to tell if one is within that margin. Signs are counted likewise. A percentage is null where the mean size is within the margin. Agreement between methods doesn't show that they're right.", "quantities": [{"quantity": "the barrier to the ligand's uptake, from the lowest earlier minimum, in eV", "methods_and_checks": ["Plane-wave PAW DFT on slabs in the DFT code, with no zero-point terms. A learned potential proposed the structures, r²SCAN+rVV10 converged them, and any other method is a single point on those. This sort of step hasn't been checked against measurements. In a related check of 14 measured bonds of H, O, Cl and I atoms to metals, r²SCAN+rVV10 overbound by a mean 12% (28% in the four with a halogen), where RPBE erred by 5%. RPBE has no dispersion term, so can put a state that dispersion binds, as it does a large adsorbed molecule, far too high. The methods' agreement is therefore also counted without it. Each member's path starts from just one arrangement. So a difference of several tenths of an eV, or as much as a barrier itself, may only reflect the side from which the ligand comes, or a missed path."], "members": [{"member": "1", "note": "Its own record lists a doubt. The barrier counts from before a move of 1.1 Å to the path's start, whose own saddle wasn't located. ", "r²SCAN+rVV10": 0.81, "rev-vdW-DF2": 0.78, "RPBE": 0.88}, {"member": "4", "note": "Its own record lists a doubt. The barrier counts from before a move of 1.1 Å to the path's start, whose own saddle wasn't located. Its path ends 0.17 eV above the lowest adsorbed product found. ", "r²SCAN+rVV10": 0.92, "rev-vdW-DF2": 0.82, "RPBE": 0.93}, {"member": "9", "note": "Its own record lists a doubt. It counts from a form of the surface 0.33 eV below the prepared one.", "r²SCAN+rVV10": 0.88, "rev-vdW-DF2": 0.9, "RPBE": 0.92}], "agreement": {"margin": 0.03, "all methods but RPBE": {"on_each_member's_sign": {"agree": 3, "disagree": 0}, "on_each_pair's_order": {"agree": 2, "disagree": 1}}, "all methods": {"on_each_member's_sign": {"agree": 3, "disagree": 0}, "on_each_pair's_order": {"agree": 2, "disagree": 1}}, "rev-vdW-DF2 against r²SCAN+rVV10": {"on_each_member's_sign": {"agree": 3, "disagree": 0}, "on_each_pair's_order": {"agree": 2, "disagree": 1}, "mean_difference": -0.0367, "mean_absolute_difference_as_percent_of_the_mean_size": 5.7, "mean_absolute_difference_in_changes_between_members_as_percent_of_their_mean_size": 109.1}, "RPBE against r²SCAN+rVV10": {"on_each_member's_sign": {"agree": 3, "disagree": 0}, "on_each_pair's_order": {"agree": 2, "disagree": 0, "too_close_to_tell": 1}, "mean_difference": 0.04, "mean_absolute_difference_as_percent_of_the_mean_size": 4.6, "mean_absolute_difference_in_changes_between_members_as_percent_of_their_mean_size": 54.5}}}, {"quantity": "the reaction energy of the ligand's uptake, to the lowest adsorbed product found, in eV", "methods_and_checks": ["Plane-wave PAW DFT on slabs in the DFT code, with no zero-point terms. A learned potential proposed the structures, r²SCAN+rVV10 converged them, and any other method is a single point on those. This sort of step hasn't been checked against measurements. In a related check of 14 measured bonds of H, O, Cl and I atoms to metals, r²SCAN+rVV10 overbound by a mean 12% (28% in the four with a halogen), where RPBE erred by 5%. RPBE has no dispersion term, so can put a state that dispersion binds, as it does a large adsorbed molecule, far too high. The methods' agreement is therefore also counted without it."], "members": [{"member": "1", "note": "Its own record lists a doubt.", "r²SCAN+rVV10": 0.6, "rev-vdW-DF2": 0.57, "RPBE": 0.56}, {"member": "4", "note": "Its own record lists a doubt.", "r²SCAN+rVV10": 0.6, "rev-vdW-DF2": 0.63, "RPBE": 0.62}, {"member": "9", "note": "Its own record lists a doubt. It counts from a form of the surface 0.33 eV below the prepared one.", "r²SCAN+rVV10": 0.59, "rev-vdW-DF2": 0.64, "RPBE": 0.62}], "agreement": {"margin": 0.03, "all methods but RPBE": {"on_each_member's_sign": {"agree": 3, "disagree": 0}, "on_each_pair's_order": {"agree": 0, "disagree": 0, "too_close_to_tell": 3}}, "all methods": {"on_each_member's_sign": {"agree": 3, "disagree": 0}, "on_each_pair's_order": {"agree": 0, "disagree": 0, "too_close_to_tell": 3}}, "rev-vdW-DF2 against r²SCAN+rVV10": {"on_each_member's_sign": {"agree": 3, "disagree": 0}, "on_each_pair's_order": {"agree": 0, "disagree": 0, "too_close_to_tell": 3}, "mean_difference": 0.0167, "mean_absolute_difference_as_percent_of_the_mean_size": 6.1, "mean_absolute_difference_in_changes_between_members_as_percent_of_their_mean_size": null}, "RPBE against r²SCAN+rVV10": {"on_each_member's_sign": {"agree": 3, "disagree": 0}, "on_each_pair's_order": {"agree": 0, "disagree": 0, "too_close_to_tell": 3}, "mean_difference": 0.00333, "mean_absolute_difference_as_percent_of_the_mean_size": 5.0, "mean_absolute_difference_in_changes_between_members_as_percent_of_their_mean_size": null}}}, {"quantity": "the desorption energy of the lowest adsorbed product found, in eV", "methods_and_checks": ["Plane-wave PAW DFT on slabs in the DFT code, with no zero-point terms. A learned potential proposed the structures, r²SCAN+rVV10 converged them, and any other method is a single point on those. This sort of step hasn't been checked against measurements. In a related check of 14 measured bonds of H, O, Cl and I atoms to metals, r²SCAN+rVV10 overbound by a mean 12% (28% in the four with a halogen), where RPBE erred by 5%. RPBE has no dispersion term, so can put a state that dispersion binds, as it does a large adsorbed molecule, far too high. The methods' agreement is therefore also counted without it."], "members": [{"member": "1", "note": "Its own record lists a doubt.", "r²SCAN+rVV10": 4.32, "rev-vdW-DF2": 3.84, "RPBE": 2.35}, {"member": "4", "note": "Its own record lists a doubt.", "r²SCAN+rVV10": 4.51, "rev-vdW-DF2": 3.91, "RPBE": 2.38}, {"member": "9", "note": "Its own record lists a doubt.", "r²SCAN+rVV10": 4.38, "rev-vdW-DF2": 3.43, "RPBE": 1.72}], "agreement": {"margin": 0.03, "all methods but RPBE": {"on_each_member's_sign": {"agree": 3, "disagree": 0}, "on_each_pair's_order": {"agree": 2, "disagree": 1}}, "all methods": {"on_each_member's_sign": {"agree": 3, "disagree": 0}, "on_each_pair's_order": {"agree": 1, "disagree": 1, "too_close_to_tell": 1}}, "rev-vdW-DF2 against r²SCAN+rVV10": {"on_each_member's_sign": {"agree": 3, "disagree": 0}, "on_each_pair's_order": {"agree": 2, "disagree": 1}, "mean_difference": -0.677, "mean_absolute_difference_as_percent_of_the_mean_size": 15.4, "mean_absolute_difference_in_changes_between_members_as_percent_of_their_mean_size": 247.4}, "RPBE against r²SCAN+rVV10": {"on_each_member's_sign": {"agree": 3, "disagree": 0}, "on_each_pair's_order": {"agree": 1, "disagree": 1, "too_close_to_tell": 1}, "mean_difference": -2.25, "mean_absolute_difference_as_percent_of_the_mean_size": 51.2, "mean_absolute_difference_in_changes_between_members_as_percent_of_their_mean_size": 363.2}}}, {"quantity": "the reaction energy, to the product in the gas, in eV", "methods_and_checks": ["Plane-wave PAW DFT on slabs in the DFT code, with no zero-point terms. A learned potential proposed the structures, r²SCAN+rVV10 converged them, and any other method is a single point on those. This sort of step hasn't been checked against measurements. In a related check of 14 measured bonds of H, O, Cl and I atoms to metals, r²SCAN+rVV10 overbound by a mean 12% (28% in the four with a halogen), where RPBE erred by 5%. RPBE has no dispersion term, so can put a state that dispersion binds, as it does a large adsorbed molecule, far too high. The methods' agreement is therefore also counted without it."], "members": [{"member": "1", "note": "Its own record lists a doubt.", "r²SCAN+rVV10": 4.92, "rev-vdW-DF2": 4.4, "RPBE": 2.91}, {"member": "4", "note": "Its own record lists a doubt.", "r²SCAN+rVV10": 5.12, "rev-vdW-DF2": 4.54, "RPBE": 3.0}, {"member": "9", "note": "Its own record lists a doubt. It counts from a form of the surface 0.33 eV below the prepared one.", "r²SCAN+rVV10": 4.97, "rev-vdW-DF2": 4.07, "RPBE": 2.34}], "agreement": {"margin": 0.03, "all methods but RPBE": {"on_each_member's_sign": {"agree": 3, "disagree": 0}, "on_each_pair's_order": {"agree": 2, "disagree": 1}}, "all methods": {"on_each_member's_sign": {"agree": 3, "disagree": 0}, "on_each_pair's_order": {"agree": 2, "disagree": 1}}, "rev-vdW-DF2 against r²SCAN+rVV10": {"on_each_member's_sign": {"agree": 3, "disagree": 0}, "on_each_pair's_order": {"agree": 2, "disagree": 1}, "mean_difference": -0.667, "mean_absolute_difference_as_percent_of_the_mean_size": 13.3, "mean_absolute_difference_in_changes_between_members_as_percent_of_their_mean_size": 190.0}, "RPBE against r²SCAN+rVV10": {"on_each_member's_sign": {"agree": 3, "disagree": 0}, "on_each_pair's_order": {"agree": 2, "disagree": 1}, "mean_difference": -2.25, "mean_absolute_difference_as_percent_of_the_mean_size": 45.0, "mean_absolute_difference_in_changes_between_members_as_percent_of_their_mean_size": 310.0}}}]}